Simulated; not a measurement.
{"fragment": "Zn(C2H5)(hfac)", "formula": "ZnC7H6O2F6", "abbreviations": {"hfac": "hexafluoroacetylacetonate, C5HO2F6"}, "face": "Rh(111)", "about": "Part of a network of reactions for the thermal atomic layer deposition of Rh on itself. The slab was cut from the crystal at rev-vdW-DF2's lattice (a = 3.811 Å), and is 6.6 Å thick, with its lowest 50% of atoms held. In rev-vdW-DF2's tests of this slab with Cl, CO and an adatom, a finer k-mesh than the energies' moved an energy of adsorption by up to 0.01 eV (0.6%), a wider cell (where the site was the same) by 0.04 eV (2.1%), and more held layers by 0.06 eV (3.0%), where the percentages are of those energies' mean size. The clean slab has no moment in rev-vdW-DF2, but r²SCAN+rVV10 has a magnetic state that is 3 meV an atom lower, which isn't used.", "method": "Plane-wave PAW DFT. rev-vdW-DF2 made the structures and vibrations, from starts that learned potentials proposed, and r²SCAN+rVV10, optB88-vdW and RPBE are single points on those structures. optB88-vdW is close kin to rev-vdW-DF2, so their agreement shows little, and RPBE has no dispersion, so it binds large fragments too weakly. A star marks what is adsorbed. Each fragment is alone in its cell on a clean face, where a film that grows is crowded and rough. Energies are electronic, with no zero-point energy unless they say so. The slab is Rh100, with its lowest 50 atoms held, in a cell of 1.57 nm² by 25 Å, with a dipole correction. Its k-mesh is 2×2 shifted for structures and 3×3 for energies, which are extrapolated from a Gaussian smearing of 0.2 eV. Each energy had a search for lower electronic states. rev-vdW-DF2's also tested for a magnet, and the other methods have spin only where it found one. Free molecules and solids were relaxed in rev-vdW-DF2 too, in cells and meshes of their own, and each method has one cutoff for them and the slab. Atoms count as bonded within 1.22 times the sum of their covalent radii plus 0.1 Å, and hollows of different stacking aren't told apart. Wavenumbers are with the slab held still, so by the reduced mass the stretch of a bond to one of its atoms is too low, by up to about half where that atom is much the lighter.", "search": "The learned potential PET-MAD relaxed 112 starts, which were made by docking it at random sites. It then tried 96 changes to the lowest. Another learned potential relaxed 144 more starts. DFT relaxed 4 of the proposed structures.", "known_errors": ["Against 9 binding energies of H, O and small molecules on Ru, Rh and Ir, derived from measurements, the mean absolute error was 0.33 eV (29% of the mean size) in rev-vdW-DF2, 0.49 (43%) in r²SCAN+rVV10, 0.33 (29%) in optB88-vdW and 0.29 (25%) in RPBE. In rev-vdW-DF2, all of them were too strong. RPBE's error is mostly that of NH₃ and two alkanes, which it binds too weakly or not at all. In rev-vdW-DF2, 7 differences between them of over 0.2 eV (0.61 on average) were 25% off, and 100% had the right sign. So rev-vdW-DF2 missed our pass mark (0.2 eV and 25%, with differences under 50% off and 85% right in sign). Trends between faces are barely tested. No measured case had a halogen, a precursor or a large ligand, or was on Mo or a compound.", "In all 26 whole reactions that were checked against tabulated enthalpies (of metal halides, carbonyls and RuO₄), all four methods put the way from the gaseous precursor to the film too far uphill, by a mean 1.6 to 1.9 eV a molecule (47% to 57% of the mean size). Their spread doesn't show this error, and how it's shared among the steps is unknown.", "A random 75 early fragments were searched again, about three times as hard and from another seed. In rev-vdW-DF2 that found a state over 0.1 eV lower (3% of a mean formation energy) in 6 of them, by at most 0.8 eV. The larger ones among them had had about 50 to 65 starts on PET-MAD, where later ones have 112."], "first_starts_that_became_something_else_on_PET-MAD": {"Zn(hfac)* + C2H5*": 10, "Zn(CF3C(O)CHC(CF)O)F* + C2H5* + F*": 1}, "adsorption_energy_eV": {"reaction": "Zn(C2H5)(hfac)(g) → Zn(C2H5)(hfac)*", "rev-vdW-DF2": -2.57, "r²SCAN+rVV10": -3.38, "optB88-vdW": -2.66, "RPBE": 0.13, "range": "3.51 eV, 161% of their mean size (0.81 eV without RPBE)", "signs": "differ, but only by RPBE's"}, "formation_energy_eV": {"reaction": "Zn(solid) + 7 CH4(g) + 2 H2O(g) + 6 HF(g) → Zn(C2H5)(hfac)* + 16 H2(g)", "rev-vdW-DF2": 8.7, "r²SCAN+rVV10": 8.89, "optB88-vdW": 8.29, "RPBE": 12.99, "range": "4.70 eV, 48% of their mean size (0.60 eV without RPBE)", "signs": "agree"}, "desorption": {"about": "Whole, by detailed balance with an ideal gas, assuming that every collision sticks with no barrier, on 15 sites a nm². It may react sooner. The adsorbate's atoms vibrate harmonically on a rigid slab, with imaginary modes and those under 50 cm⁻¹ raised to that, which understates the entropy of what is loosely bound.", "°C": [200, 300, 400], "rev-vdW-DF2_zero_point_change_on_adsorbing_eV": -0.08, "free_energy_of_adsorption_at_10_Pa_eV": {"rev-vdW-DF2": [-1.06, -0.74, -0.42], "r²SCAN+rVV10": [-1.88, -1.56, -1.24], "optB88-vdW": [-1.16, -0.84, -0.52]}, "log10_rate_constant_per_s": {"rev-vdW-DF2": [-7.7, -2.9, 0.4], "r²SCAN+rVV10": [-16.3, -10.1, -5.7], "optB88-vdW": [-8.7, -3.7, -0.3], "range": [8.6, 7.2, 6.1]}, "unbound_at_this_structure_or_too_weakly_bound_for_a_rate_in": ["RPBE"]}, "in_rev-vdW-DF2": {"bonded": "Zn to 2 Rh; O to 1 Rh (×2); C to 1 Rh (×3)", "bonds_to_the_slab_Å": {"Zn1–Rh(s)": [2.67, 2.75], "O9–Rh(s)": [2.11], "C10–Rh(s)": [2.14], "C11–Rh(s)": [2.17], "C13–Rh(s)": [2.15], "O14–Rh(s)": [2.18]}, "own_bonds_Å": {"Zn1–C2": 1.98, "C2–C5": 1.52, "Zn1–O9": 2.11, "O9–C10": 1.38, "C10–C11": 1.47, "C11–C13": 1.45, "Zn1–O14": 2.06, "C13–O14": 1.36, "C13–C15": 1.53, "C15–F16": 1.36, "C15–F17": 1.35, "C15–F18": 1.36, "C10–C19": 1.53, "C19–F20": 1.36, "C19–F21": 1.35, "C19–F22": 1.35}, "bader_charge_e": -0.66, "bader_charges_e": {"Zn1": 0.87, "C2": -0.24, "C5": 0.04, "O9": -1.02, "C10": 0.51, "C11": -0.08, "C13": 0.56, "O14": -1.05, "C15": 1.73, "F16": -0.64, "F17": -0.61, "F18": -0.64, "C19": 1.74, "F20": -0.61, "F21": -0.64, "F22": -0.64}, "work_function_eV": {"clean": 5.42, "with_it": 5.38}, "d_band_centre_of_the_bonded_atoms_when_clean_eV": -1.77, "largest_move_of_a_slab_atom_Å": 0.19, "wavenumbers_cm-1": "38 41 55 59 62 64 68 77 80 81 97 111 135 170 201 208 221 240 243 264 317 332 342 373 424 453 459 483 486 510 549 564 608 610 641 682 730 772 793 885 892 927 969 989 1003 1050 1064 1084 1098 1101 1158 1182 1199 1205 1247 1333 1387 1392 1397 1423 2765 2927 2938 2982 3004 3053", "poses_and_their_eV_above_it_on_the_structures_mesh": [["Zn to 2 Rh; O to 1 Rh (×2); C to 1 Rh (×3)", 0.0], ["Zn to 3 Rh; O to 1 Rh (×2); C to 1 Rh (×3)", 0.0], ["Zn to 3 Rh; O to 1 Rh (×2); C to 1 Rh (×3)", 0.02], ["Zn to 3 Rh; C to 1 Rh (×3); O to 1 Rh", 0.12]], "structure_Å": "Zn1 0.00 0.00 2.32; C2 1.35 -0.72 3.58; H3 0.84 -0.63 4.55; H4 2.19 -0.02 3.57; C5 1.81 -2.15 3.34; H6 2.34 -2.25 2.36; H7 2.53 -2.48 4.11; H8 0.97 -2.87 3.32; O9 -1.97 -0.69 1.99; C10 -3.20 -0.07 2.07; C11 -3.20 1.40 2.16; H12 -4.11 1.83 2.58; C13 -2.04 2.27 2.19; O14 -0.74 1.91 2.16; C15 -2.22 3.53 3.05; F16 -1.34 4.52 2.71; F17 -1.97 3.22 4.35; F18 -3.47 4.05 3.00; C19 -4.05 -0.75 3.16; F20 -3.47 -0.57 4.38; F21 -4.15 -2.08 2.97; F22 -5.30 -0.23 3.23; Rh(s) -1.42 -0.32 -0.01; Rh(s) 1.31 -0.24 0.00; Rh(s) -4.09 -0.24 0.14; Rh(s) -2.79 2.17 0.18; Rh(s) -0.08 2.11 0.09"}, "run_times": ["a search for a fragment's poses with the learned potential PET-MAD (122 atoms): 1,113 s on 16 vCPUs (AMD EPYC).", "relaxations with a learned potential, and not DFT (122 atoms): 35 s on one shared H100.", "rev-vdW-DF2 relaxation of a slab, 5 runs (100 to 122 atoms): 59 to 1,373 s each on 16 vCPUs (AMD EPYC, Intel Xeon).", "rev-vdW-DF2 single point on a slab, with a search for lower electronic states, 3 runs (100 to 122 atoms): 37 to 1,026 s each on 16 vCPUs (AMD EPYC).", "r²SCAN+rVV10 single point on a slab, with a search for lower electronic states, 2 runs (100 to 122 atoms): 352 to 476 s each on 16 vCPUs (AMD EPYC).", "optB88-vdW single point on a slab, with a search for lower electronic states, 2 runs (100 to 122 atoms): 75 to 185 s each on 16 vCPUs (AMD EPYC, Intel Xeon).", "RPBE single point on a slab, with a search for lower electronic states, 2 runs (100 to 122 atoms): 57 to 287 s each on 16 vCPUs (AMD EPYC, Intel Xeon).", "rev-vdW-DF2 force constants of an adsorbate by finite differences in the DFT code, 4 runs (122 atoms): 1,295 to 3,715 s each on 16 vCPUs (AMD EPYC, Intel Xeon)."]}